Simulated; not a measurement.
{"formula": "Ca3SnF2", "space_group": "Cmcm", "property": "band gap under pressure", "method": {"name": "r²SCAN, from cells of slightly less and more volume with the shape and atoms relaxed, at 0 K", "program": "dft", "known_error": "In our tests of r²SCAN on nine mostly stiff crystals without moments, the gap's dE/d ln V was on average 1.0 eV from the measured one and its dE/dP 7 meV per GPa, though a soft crystal's error per GPa can be many times that."}, "notes": ["The slopes leave out spin–orbit coupling, which can change them.", "The remaining notes are on the crystal's structure and ground state.", "The gap in r²SCAN is typically 20 to 30% too narrow, by our tests."], "structure": {"cell": {"a": 8.976, "b": 11.615, "c": 5.262}, "sites": [["Ca", "4c", 0, 0.1114, 0.25], ["Ca", "8g", 0.2013, 0.3865, 0.25], ["Sn", "4c", 0, 0.6959, 0.25], ["F", "8e", 0.1529, 0, 0]], "relaxed_in": "r²SCAN", "starting_structure": "a calculated one from the Alexandria database"}, "values": {"gap_slope_with_pressure_meV_per_GPa": 30.6, "gap_slope_with_log_volume_eV": -1.37, "least_direct_gap_slope_with_log_volume_eV": -1.37, "hydrostatic_bulk_modulus_GPa": 44.8}, "ground_state": {"method": "r²SCAN", "program": "dft", "energy_above_hull_meV_per_atom": 8, "band_gap_eV": 1.27, "band_gap_with_spin_orbit_eV": 1.21, "magnetic_order": "none"}, "notes_on_the_results": {"notes": ["With 2% less and more volume (steps of 0.02 in ln V), and the shape and atoms relaxed, the pressure changes by +0.93 and −0.86 GPa, which is a bulk modulus of 44.8 GPa. Each 1% of volume changes a by 0.34%, b by 0.43% and c by 0.22%.", "The r²SCAN gap changes by +29 meV when squeezed and by −26 meV when stretched, so dE/d ln V is −1.37 eV and dE/dP is 30.6 meV per GPa.", "The gap stays direct, so the least direct gap has nearly the same slope."]}, "run_times": {"this_property": ["r²SCAN relaxation in a fixed cell, 6 runs (12 atoms, 175 k-points): from 10 s (2 steps) to 17 s (3 steps) on 16 vCPUs (AMD EPYC), summing to 86 s.", "r²SCAN single point with band energies, 3 runs (12 atoms): from 20 s (48 k-points, bands at 31 k-points) to 24 s (45 k-points, bands at 40 k-points) on 4 vCPUs (AMD EPYC), summing to 66 s.", "Together these used 27 vCPU-minutes."]}}